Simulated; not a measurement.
{"formula": "ZnSe", "space_group": "R3m", "property": "electronic permittivity and Born charges", "method": {"name": "HSE06 perturbation theory, with the ions held, on the structure from r²SCAN", "program": "dft", "known_error": "In our tests of HSE06 on 19 crystals without moments, the electronic permittivity was typically 2% from the measured one, and at worst 35% too low."}, "notes": ["The indices and the reflectance, at normal incidence, hold well below the gap and above the vibrations, and the polarisability is by Clausius and Mossotti's relation. A single permittivity is a mean over directions, and the single index and the reflectance follow from the mean electronic permittivity. The principal indices are listed lowest first, and the birefringence is their spread.", "Tensors have x along a and y in the plane of a and b, and a Born tensor is that of the atom at its site's listed position, with a row for each direction of the field. An element's sites are numbered in the structure's order.", "The structure's stability wasn't tested in HSE06.", "The remaining notes are on the crystal's structure and ground state.", "The gap in r²SCAN is typically 20 to 30% too narrow, by our tests."], "caution": "Some of these results are doubtful; see the notes after them.", "structure": {"cell": {"a": 4.004, "c": 58.965}, "sites": [["Zn", "3a", 0, 0, 0], ["Zn", "3a", 0, 0, 0.1112], ["Zn", "3a", 0, 0, 0.2224], ["Zn", "3a", 0, 0, 0.3889], ["Zn", "3a", 0, 0, 0.6112], ["Zn", "3a", 0, 0, 0.8334], ["Se", "3a", 0, 0, 0.0416], ["Se", "3a", 0, 0, 0.1528], ["Se", "3a", 0, 0, 0.264], ["Se", "3a", 0, 0, 0.4306], ["Se", "3a", 0, 0, 0.6528], ["Se", "3a", 0, 0, 0.8751]], "relaxed_in": "r²SCAN", "starting_structure": "a calculated one from the Alexandria database"}, "values": {"electronic_permittivity": 6.0, "refractive_index": 2.45, "principal_refractive_indices": [2.447, 2.447, 2.456], "birefringence": 0.009, "reflectance_below_the_gap": 0.177, "electronic_polarisability_Å3_per_formula_unit": 6.79, "electronic_permittivity_tensor": [[5.99, 0, 0], [0, 5.99, 0], [0, 0, 6.03]], "born_charges_e": [{"site": "Zn1", "mean": 2.06}, {"site": "Zn2", "mean": 2.04, "tensor": [[2.01, 0, 0], [0, 2.01, 0], [0, 0, 2.09]]}, {"site": "Zn3", "mean": 2.03, "tensor": [[2.01, 0, 0], [0, 2.01, 0], [0, 0, 2.08]]}, {"site": "Zn4", "mean": 2.05, "tensor": [[2.04, 0, 0], [0, 2.04, 0], [0, 0, 2.06]]}, {"site": "Zn5", "mean": 2.05, "tensor": [[2.05, 0, 0], [0, 2.05, 0], [0, 0, 2.06]]}, {"site": "Zn6", "mean": 2.05, "tensor": [[2.04, 0, 0], [0, 2.04, 0], [0, 0, 2.07]]}, {"site": "Se1", "mean": -2.05, "tensor": [[-2.03, 0, 0], [0, -2.03, 0], [0, 0, -2.07]]}, {"site": "Se2", "mean": -2.04, "tensor": [[-2.02, 0, 0], [0, -2.02, 0], [0, 0, -2.07]]}, {"site": "Se3", "mean": -2.05, "tensor": [[-2.04, 0, 0], [0, -2.04, 0], [0, 0, -2.05]]}, {"site": "Se4", "mean": -2.05, "tensor": [[-2.03, 0, 0], [0, -2.03, 0], [0, 0, -2.09]]}, {"site": "Se5", "mean": -2.05}, {"site": "Se6", "mean": -2.05, "tensor": [[-2.03, 0, 0], [0, -2.03, 0], [0, 0, -2.09]]}]}, "measured": ["Measured on ZnSe (cubic, F-43m): electronic permittivity 5.9.", "Measured on ZnSe (F-43m): electronic permittivity 5.9.", "Measured on ZnSe (F-43m): refractive index 2.4 (at 2500 nm).", "Measured on ZnSe (cubic, F-43m): refractive index 2.6 (single crystal, at 633 nm).", "Measured on ZnSe (F-43m): refractive index 2.4 (mean value)."], "ground_state": {"method": "r²SCAN", "program": "dft", "energy_above_hull_meV_per_atom": 0, "magnetic_order": "none"}, "notes_on_the_results": {"notes": ["Those differ slightly, which adds to the error of any difference between the runs, and can by itself fail a check.", "The field's k-mesh was a little too coarse. So HSE06's response is corrected by two thirds of the change that r²SCAN shows from that mesh to a converged one, since HSE06's electronic permittivity changed by about that share in our tests. Uncorrected, the mean electronic permittivity is 5.84."]}, "run_times": {"this_property": ["HSE06 single point (12 atoms, 25 k-points): 21 s on 16 vCPUs (AMD EPYC).", "HSE06 DFPT permittivity and Born charges with their ground state (12 atoms, 25 k-points): 11 min on 16 vCPUs (AMD EPYC).", "r²SCAN DFPT permittivity and Born charges with their ground state (12 atoms, 25 k-points): 2.5 min on 4 vCPUs (AMD EPYC).", "r²SCAN DFPT permittivity and Born charges with their ground state (12 atoms, 64 k-points, 432-point k-mesh for the density and further k-points of its own for the field's response): 87 s on 16 vCPUs (AMD EPYC).", "Together these used 3.6 vCPU-hours."]}}